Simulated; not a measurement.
{"formula": "Na2Pd2USe4", "space_group": "C2/m", "property": "orbital make-up of the electronic states", "method": {"name": "r²SCAN, with Löwdin's projections of the states", "program": "our DFT code", "known_error": "In our tests on 61 crystals, our DFT code and VASP agreed within 0.05 eV on a centre and 1 point on a share nine times in ten, but another choice of orbitals often changes a share by 10 to 60% of itself, and typically moves a centre by 0.1 eV, or by 0.3 for an early metal's d and 0.7 for a metal's p."}, "notes": ["Our DFT code projects the states on free atoms' orbitals, made orthogonal by Löwdin's method, and our own script averages over energy, so counts and shares are approximate.", "A shell's centre is the mean energy of the middle 80% of its filled states, over all its element's atoms, and its marks are the means around their 10% and 90% points. Its count includes its share of the bonds, so a formally empty shell has one too.", "Energies are from the Fermi level, and states are counted down to −12 eV, or −17 for U 6d and Se 4p. A shell may have gaps between its marks, so its centre is a mean and needn't be a level. Weight in a distant band can pull a mark far out, and the centre too.", "In reality the 5f states of U are much changed by spin–orbit coupling and by correlation, which are left out, so their figures are only a rough guide.", "Densities of states are of both spins, and are converged to about 5%, except beside narrow peaks and in dips. Those at the Fermi level are averaged over about 0.1 eV, so beside a steep edge they take in its tail.", "The rest of the states lies in shells that aren't named, such as most elements' outer s, or in no orbital, as between the atoms. Most metals' empty p shells aren't projected on, so their neighbours' counts and shares take in part of that weight.", "The d shell of U is wide enough to take in part of the neighbours' states, so its weight in the filled states and at the Fermi level can be too high.", "These states are calculated without spin–orbit coupling, which would split Se 4p.", "The remaining notes are on the crystal's structure and ground state.", "A partly filled 5f shell has several states in r²SCAN, and a calculation can end in one that is up to 0.1 eV per atom above the lowest, with another gap and another ranking of the magnetic orders. In our tests, r²SCAN's volumes for metals with moments on uranium ran from 4% too small to 7% too large.", "DFT can miss strong correlation in the 5f bands of uranium, so the real states at the Fermi level may be quite different.", "r²SCAN can give a metal moments that are too large, or that the real one lacks, and can choose the wrong order."], "caution": "The crystal's structure or ground state is in some doubt; see the notes after the results.", "values": {"filled_shells": {"Pd 4d": {"electrons_per_atom": 9.2, "centre_eV": -2.52, "lower_mark_eV": -4.5, "upper_mark_eV": -0.7}, "U 6d": {"electrons_per_atom": 2.7, "centre_eV": null, "lower_mark_eV": null, "upper_mark_eV": -1.3}, "U 5f": {"electrons_per_atom": 2.9, "centre_eV": -1.12, "lower_mark_eV": -2.9, "upper_mark_eV": -0.4}, "Se 4p": {"electrons_per_atom": 4.5, "centre_eV": -3.29, "lower_mark_eV": -4.9, "upper_mark_eV": -1.0}}, "states_at_the_fermi_level_per_eV_per_atom": 0.27, "mean_states_per_eV_per_atom_in_ranges_from_the_fermi_level": {"−1.5 to 0 eV": 0.71, "−0.3 to 0 eV": 0.46, "0 to 0.3 eV": 0.37, "0 to 1.5 eV": 0.74}, "shares_at_the_fermi_level_percent": {"Pd 4d": 34, "Se 4p": 33, "U 5f": 24, "U 6d": 4, "the rest": 4}, "states_at_the_fermi_level_per_eV_per_atom_of_its_element": {"Pd 4d": 0.42, "U 6d": 0.1, "U 5f": 0.59, "Se 4p": 0.2}}, "structure": {"cell": {"a": 14.572, "b": 4.05, "c": 7.446, "beta": 111.99}, "sites": [["Na", "4i", 0.1335, 0, 0.5758], ["Pd", "4i", 0.3079, 0, 0.973], ["U", "2a", 0, 0, 0], ["Se", "4i", 0.2021, 0, 0.2276], ["Se", "4i", 0.4844, 0, 0.2519]], "relaxed_in": "r²SCAN", "starting_structure": "a calculated one from the Alexandria database"}, "ground_state": {"method": "r²SCAN", "program": "our DFT code", "energy_above_hull_meV_per_atom": 76, "magnetic_order": "antiferromagnetic"}, "notes_on_the_results": {"notes": ["Part of U 6d lies far down, among the s bands, which pull its lower mark down to −13.3 eV, and can pull its centre too, which comes out at −4.45 eV, so neither is given as a value.", "Within 1.5 eV of the Fermi level the density of states, per eV and atom and averaged over about 0.1 eV, is highest (1.53) at +1.15 eV. It stays above half of that from +0.98 to +1.43 eV. Within 1.5 eV of the Fermi level it is lowest (0.26) at +0.05 eV.", "The remaining notes are on the crystal's structure and ground state.", "The ground state's moments on uranium are the spins alone, without the orbital moments that spin–orbit coupling brings. The real moments on uranium, and their order, may be quite different, and in many such metals they vanish."]}, "run_times": {"this_property": ["Our DFT code, r²SCAN single point with density of states (18 atoms, 150 k-points, 10×10×10 k-mesh for the density of states, spin-polarised): 26 min on 16 vCPUs (Intel Xeon)."]}}